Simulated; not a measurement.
{"formula": "Cs2EuF5", "space_group": "C2/m", "property": "relaxed structure and formation energy", "method": {"name": "r²SCAN", "program": "dft", "known_error": "On oxides and halides in our tests, it missed measured formation enthalpies by 0.07 eV per atom and volumes by 1% on average. Its competing phases and elements may have used any of our builds. Put on one zero, their energies agreed within 0.13 meV per atom in nine of ten, but about one magnetic run in fifty ended in another state."}, "notes": ["A learned potential took the relaxation's first steps, and DFT finished it. No distortion of lower symmetry was looked for, except any that an order of spins or orbitals brings, so the crystal may be unstable against one.", "The hull is built from a list of measured and predicted phases of these elements, in the same method. Most of those were relaxed by a learned potential and then loosely by DFT, which in a few left the potential's cell as it was.", "A label such as Cs1 counts that element's sites, in the structure's order.", "The formation energy is relative to bcc Cs, distorted bcc Eu (antiferromagnetic in r²SCAN) and F₂ molecules.", "Our list of phases has no other structure of this formula, so none was compared.", "r²SCAN puts Eu's filled 4f levels too high, which narrows the gap of a compound of divalent Eu or closes it, and its volume can be 5% too small. It also binds trivalent Eu too weakly, by about 0.6 eV for each Eu atom beyond its usual error, in our test against measurement.", "Beside the open 4f shell of trivalent Ce, Eu or Yb, the gap in r²SCAN usually opens at the 4f levels, and was 4 to 8 times too narrow in our tests on five oxides.", "r²SCAN can choose the wrong magnetic order, or give one to a crystal that really has none."], "caution": "Some of these results are doubtful; see the notes after them.", "structure": {"cell": {"a": 14.891, "b": 6.584, "c": 8.275, "beta": 120.77}, "sites": [["Cs", "4i", 0.0216, 0, 0.7572], ["Cs", "4i", 0.3295, 0, 0.7237], ["Eu", "4i", 0.3199, 0, 0.2265], ["F", "4e", 0.25, 0.25, 0], ["F", "4i", 0.1644, 0, 0.203], ["F", "4i", 0.4448, 0, 0.1589], ["F", "8j", 0.13, 0.2531, 0.5684]], "relaxed_in": "r²SCAN", "before_relaxation": {"source": "a guess, made by putting other elements into another crystal's structure, and relaxing or resizing it with learned potentials", "space_group": "C2/m", "cell": {"a": 14.762, "b": 6.544, "c": 8.272, "beta": 119.33}, "sites": [["Cs", "4i", 0.0222, 0, 0.7512], ["Cs", "4i", 0.3349, 0, 0.7343], ["Eu", "4i", 0.3155, 0, 0.2252], ["F", "4e", 0.25, 0.25, 0], ["F", "4i", 0.1544, 0, 0.1795], ["F", "4i", 0.4443, 0, 0.1625], ["F", "8j", 0.1347, 0.2555, 0.567]]}}, "values": {"formation_energy_eV_per_atom": -3.465, "energy_above_hull_meV_per_atom": 2, "cohesive_energy_eV_per_atom": 4.46, "band_gap_eV": 0.88, "gap_is_direct": true, "least_direct_gap_eV": 0.88, "density_g_per_cm3": 4.89, "volume_Å3_per_atom": 21.78, "magnetic_order": "ferromagnetic", "kind_of_order_is_decided_in_this_method": false, "net_moment_μB_per_formula_unit": 6.0, "dimensions_of_bonding": 3, "is_polar": false, "nearest_neighbours_Å": {"Eu–F": 2.19, "Cs–F": 2.95}, "neighbours": {"Cs1": "10 F at 2.95 to 3.37 Å", "Cs2": "11 F at 2.98 to 3.71 Å", "Eu": "6 F at 2.19 to 2.30 Å [EuF₆ octahedron, angles 83 to 102°]", "F1": "2 Eu at 2.30 Å (180° apart) and 4 Cs (2 at 3.37 and 2 at 3.48 Å)", "F2": "1 Eu at 2.22 Å and 5 Cs at 2.95 to 3.71 Å", "F3 and F4": "1 Eu at 2.19 to 2.20 Å and 4 Cs at 2.98 to 3.35 Å"}, "shortest_distances_of_other_pairs_Å": {"Cs–Cs": 3.97}, "lowest_mixture_of_other_formulas": [{"formula": "Cs3EuF6", "space_group": "P2_1/c", "share_of_atoms": 0.781, "formation_energy_eV_per_atom": -3.356, "structure_is_by_analogy": true}, {"formula": "CsEu3F10", "space_group": "Fm-3m", "share_of_atoms": 0.219, "formation_energy_eV_per_atom": -3.868, "structure_is_by_analogy": true}], "energy_above_that_mixture_meV_per_atom": 2}, "notes_on_the_results": {"notes": ["Through its 6 F, Eu shares corners with 2 Eu (Eu–F–Eu 180°). That count leaves out Cs.", "Its Eu has a moment of about 6 μB, which marks it as trivalent, or nearly so. The real trivalent ion has no moment in its ground state, since its orbital moment, which is left out here, cancels its spin. r²SCAN also puts its one empty majority-spin 4f level at or just above the Fermi level, which closes any real gap or makes it far too narrow.", "The magnetic order is undecided, since the lowest states are too close to rank with confidence.", "The band gap is direct, at the zone-boundary point k = (0, 0, 0.5). Both edges of the gap belong to the majority spin. The conduction bands are as low at Γ, to within 0.01 eV. Here k is in the reciprocal axes of the conventional cell."]}, "run_times": {"relaxation_and_ground_state": ["The learned potential PET-OMat, first guess at the structure, which DFT may not use (16 atoms): 10 s on 4 vCPUs (AMD EPYC).", "r²SCAN single point (16 atoms, 30 k-points, spin-polarised): 14 s on 4 vCPUs (AMD EPYC).", "r²SCAN single point, 16 runs (spin-polarised): from 10 s (16 atoms, 72 k-points, light settings) to 39 s (32 atoms, 64 k-points) on 16 vCPUs (Intel Xeon), summing to 5.4 min.", "r²SCAN relaxation (16 atoms, 60 k-points, spin-polarised, 5 steps): 15 s on 16 vCPUs (AMD EPYC).", "r²SCAN single point with band energies, 2 runs (16 atoms, 128 k-points, spin-polarised): 31 s (bands at 52 k-points) and 56 s (bands at 139 k-points) on 16 vCPUs (Intel Xeon).", "Together these used 1.9 vCPU-hours."]}}